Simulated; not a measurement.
{"formula": "Ag2CoF6", "space_group": "P4_2/mnm", "property": "magnetic ground state among collinear orders", "method": {"name": "r²SCAN+U (U = 2.3 eV on Co)", "program": "dft", "known_error": "On oxides and halides with a U in our tests, it told rightly whether a magnet has a net moment or is an antiferromagnet in 158 of 184, missed measured ordered moments by 0.3 μB on average, and gave an order to 10 of 11 that really have none. Its competing phases and elements may have used any of our builds. Put on one zero, their energies agreed within 0.13 meV per atom in nine of ten, but about one magnetic run in fifty ended in another state."}, "notes": ["The moments are spins alone, and a site's is that within a sphere whose radius is about 0.4 of its atom's shortest bond.", "A label such as F1 counts that element's sites, in the structure's order.", "The polarisation is averaged over about 0.1 eV."], "caution": "Some of these results are doubtful; see the notes after them.", "values": {"magnetic_order": "ferrimagnetic", "kind_of_order_is_decided_in_this_method": false, "net_moment_μB_per_formula_unit": 3.0, "magnetisation_T": 0.28, "site_moments_μB": {"Ag": -0.28, "Co": 3.04, "F1": 0.12}, "spin_polarisation_at_fermi_level_percent": 100, "whole_band_gap_of_the_insulating_spin_eV": 1.39, "list_of_orders": [{"order": "the ground state's order (spins opposed in none of the Ag–Ag pairs at 3.32 Å, all of the Ag–Co pairs at 3.47 Å, all at 3.87 Å and none of the Ag–Ag pairs at 3.93 Å)", "energy_meV_per_magnetic_atom": -21}, {"order": "spins opposed in none of the Ag–Ag pairs at 3.32 Å, none of the Ag–Co pairs at 3.47 Å, all at 3.87 Å and all of the Ag–Ag pairs at 3.93 Å", "energy_meV_per_magnetic_atom": -13.3}, {"order": "spins opposed in none of the Ag–Ag pairs at 3.32 Å, half of the Ag–Co pairs at 3.47 Å, half at 3.87 Å and half of the Ag–Ag pairs at 3.93 Å", "energy_meV_per_magnetic_atom": -10.9}, {"order": "spins opposed in all of the Ag–Ag pairs at 3.32 Å, half of the Ag–Co pairs at 3.47 Å, half at 3.87 Å and none of the Ag–Ag pairs at 3.93 Å", "energy_meV_per_magnetic_atom": -8.2}, {"order": "parallel spins", "energy_meV_per_magnetic_atom": 0}]}, "structure": {"cell": {"a": 4.931, "c": 10.278}, "sites": [["Ag", "4e", 0, 0, 0.3369], ["Co", "2a", 0, 0, 0], ["F", "4f", 0.2638, 0.2638, 0], ["F", "8j", 0.3114, 0.3114, 0.3574]], "relaxed_in": "r²SCAN+U (U = 2.3 eV on Co)", "starting_structure": "a guess, made by putting other elements into another crystal's structure, and relaxing or resizing it with learned potentials"}, "ground_state": {"method": "r²SCAN+U", "program": "dft", "energy_above_hull_meV_per_atom": 24}, "notes_on_the_results": {"notes": ["By their coarse meshes of k-points, the list's energies can be several meV off.", "In r²SCAN the crystal comes out antiferromagnetic instead.", "Learned potentials relaxed some other structures of this formula and put them higher, and DFT didn't calculate them, so one may still be lower.", "The magnetic order is undecided, since the lowest states are too close to rank with confidence. One of them has opposed spins and no net moment, and the values are for another. Spins are parallel out to 3.35 Å, and opposed in all of the Ag–Co pairs at 3.46 Å and in all at 3.87 Å.", "This is the lowest state found from 21 collinear starts. The list's distances and energies, per Ag or Co atom, are from rougher runs with fewer k-points, on the structure relaxed from parallel spins. With the two compared states relaxed and with the full k-points, this state lies 26 meV per Ag or Co atom below parallel spins. The list leaves out further states, from −10.8 up.", "The electrons with a U may settle in several states, and this is the lowest that a search found in this cell.", "It is a half-metal, with its gap in the minority spin.", "The crystal comes out as a metal with its U, which suits insulators: a U favours moments, and an order of charges or orbitals that would open a gap can be missed."]}}